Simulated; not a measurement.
{"formula": "K3Sc(PO4)2", "space_group": "P-3", "property": "lattice thermal conductivity", "of": {"temperature_K": 600}, "method": {"name": "the phonons' Boltzmann equation with three-phonon, four-phonon and isotope scattering, and wave-like tunnelling between branches, on forces from r²SCAN", "program": "The DFT code, phono3py 4.13 and FourPhonon 1.3, with our own scripts for the force constants", "known_error": "In our tests near 300 K, some in PBEsol, crystals that were too anharmonic for this method or had imaginary modes came out at 0.3 to 4 times the measured value."}, "notes": ["An element's sites are numbered in the order in which the structure lists them.", "Wavevectors q are in the reciprocal axes of the conventional cell.", "The remaining notes are on the crystal's structure and ground state.", "The gap in r²SCAN is typically 20 to 30% too narrow, by our tests."], "caution": "Some of these results are doubtful; see the notes after them.", "values": {"conductivity_W_per_m_K": null}, "structure": {"cell": {"a": 9.456, "c": 7.57}, "sites": [["K", "1a", 0, 0, 0], ["K", "2d", "1/3", "2/3", 0.0074], ["K", "6g", 0.0018, 0.3345, 0.2561], ["Sc", "1b", 0, 0, 0.5], ["Sc", "2d", "1/3", "2/3", 0.5321], ["P", "6g", 0.0119, 0.672, 0.273], ["O", "6g", 0.0069, 0.1832, 0.6603], ["O", "6g", 0.0657, 0.6996, 0.082], ["O", "6g", 0.1444, 0.6624, 0.3861], ["O", "6g", 0.1535, 0.4878, 0.7017]], "relaxed_in": "r²SCAN", "starting_structure": "a measured one from the Crystallography Open Database"}, "ground_state": {"method": "r²SCAN", "program": "dft", "energy_above_hull_meV_per_atom": 0, "magnetic_order": "none"}, "notes_on_the_results": {"notes": ["The conductivity isn't settled, since at 600 K the calculated widths of its phonons are on average 35.1% of their frequencies, counting none as over 100%, and we trust this perturbation theory only up to 8%. Without four-phonon scattering, whose calculated rates are unsure once they are so high, the mean width would be 16.4%. The fitted force constants give no imaginary phonon.", "The solution itself came to 1.02 W/(m K), as a mean over directions. That and the figures below may be far off, and count as no values. In our tests, crystals that were too anharmonic mostly came out at 0.4 to 0.9 times their measured conductivities, but CuI at 4 times. The force constants were fitted to the forces in 48 randomly displaced supercells, with Born charges found by perturbation theory with r²SCAN.", "By direction, the solution came to 1.01 W/(m K) in the plane of a and b, and 1.05 along c.", "The heat capacity is 2.64 MJ/(m³ K). In displacements as large as classical thermal motion's, the cubic forces are 21% of the harmonic ones. The strongest bonds set that figure, which says little of a loosely held atom. Over all the modes, most of which carry little heat, the phonons' widths are on average 35.1% of their frequencies, and would be 16.4% without four-phonon scattering. Four-phonon collisions make 36% of the scattering of those that carry the heat.", "Half of the heat is carried by phonons below 276 cm⁻¹, and nine tenths below 979, in a spectrum that reaches 1180 and whose widest gap runs from 610 to 953. Half is carried by free paths of over 0.34 nm, in modes that hold 2.6% of the heat capacity. Half is carried by phonons that are faster than 2.2 km/s, and half by those that live longer than 0.17 ps. These medians follow whichever modes still carry the heat, so more scattering can raise them.", "By frequency, in steps of 200 cm⁻¹ from zero, the shares of the heat are 44, 36, 9, 1, 1 and 10%. By branch, counted from the lowest at each wavevector, the first 6 carry 0, 2, 1, 6, 2 and 2%, and the other 120 together 87%.", "These are the 8 modes with the largest shares of the heat on this mesh of 125 wavevectors, each with its number of equivalent wavevectors, its frequency, speed and lifetime, and their joint share: branch 8 at q = (1/5, 0, 0), ×6, 61 cm⁻¹, 6.7 km/s, 0.26 ps, 7.3%; branch 4 at q = (1/5, 0, 0), ×6, 38 cm⁻¹, 4.0 km/s, 0.53 ps, 5.1%; branch 8 at q = (1/5, 0, 1/5), ×6, 70 cm⁻¹, 5.8 km/s, 0.23 ps, 4.7%; branch 8 at q = (0, 1/5, 1/5), ×6, 71 cm⁻¹, 5.4 km/s, 0.15 ps, 2.6%; branch 72 at q = (2/5, −1/5, 2/5), ×6, 344 cm⁻¹, 4.8 km/s, 0.18 ps, 1.6%; branch 118 at q = (1/5, 0, 1/5), ×6, 1024 cm⁻¹, 6.2 km/s, 0.15 ps, 1.5%; branch 72 at q = (0, 2/5, 2/5), ×6, 340 cm⁻¹, 3.9 km/s, 0.17 ps, 1.0%; branch 2 at q = (1/5, 0, 0), ×6, 25 cm⁻¹, 2.6 km/s, 0.23 ps, 1.0%. The modes nearest Γ also stand for the longer waves that the mesh misses, so their shares, and those of the lowest frequencies, depend on the mesh. The four-phonon rates are sampled at random, so the lifetime and share of a mode that is scattered mostly that way can be far off.", "It would be 10% higher without four-phonon scattering, the same with one isotope of each element, and the same by relaxation times. Tunnelling between modes gives 91% of it, or 0.93 W/(m K), which is left out of the shares of the heat above. In grains of 100 nm, whose walls scatter every phonon, it is 1.02 W/(m K), or 100% as much. That includes 0.93 W/(m K) of tunnelling, which was calculated again with the walls' scattering added to the modes' widths. Of the heat in those grains, tunnelling aside, half is carried below 276 cm⁻¹ and nine tenths below 982, and the lowest three branches carry 3%. With tunnelling, the conductivity within such a grain is 1.01 W/(m K) along a, 1.01 along b and 1.05 along c. Tunnelling isn't calculated again for the mean values without four-phonon scattering and with one isotope of each element, but is held at 0.93 W/(m K).", "By the fitted force constants, the lowest optical mode at Γ is 24 cm⁻¹, with 70% of its kinetic energy on O (24% on O3 and 22% on O1) and 27% on K (16% on K3 and 10% on K2); and the lowest mode of the waves that double the cell, at A, is 7 cm⁻¹, with 56% of its kinetic energy on O (21% on O1 and 15% on O2) and 42% on K (33% on K1). Under 40 cm⁻¹ the fit can be off by tens of cm⁻¹, and can hide a weak instability. A mode can be low because its atoms are heavy, so these shares needn't show which atom is held most loosely.", "At 600 K its phonons are strongly damped. Heat then also shifts their frequencies, which is left out, and can change the value by a third or more. The widths and the four-phonon share may be too high, and the conductivity too low, since the crystal has stiff bonds, with phonons up to 1180 cm⁻¹, and where such bonds swing, as in a molecular ion, this method can overstate four-phonon scattering.", "Its harmonic spectrum, by frozen waves, leaves it unsettled whether any mode is imaginary. The lowest came out at 7i cm⁻¹ at A."]}, "run_times": {"this_property": ["Drawing of randomly displaced supercells: 4 s on 4 vCPUs (AMD EPYC).", "r²SCAN single point, 52 runs: from 10 s (168 atoms, 1 k-point) to 34 s (210 atoms, 2 k-points) on 16 vCPUs (AMD EPYC), summing to 17 min.", "r²SCAN DFPT permittivity and Born charges with their ground state (42 atoms, 18 k-points, further k-points of its own for the field's response): 31 s on 16 vCPUs (AMD EPYC).", "phono3py and FourPhonon, phonon Boltzmann transport with three-phonon scattering and randomly sampled four-phonon processes, after a fit of force constants to given forces (42 atoms, 125 three-phonon q-points): 12 min on 16 vCPUs (AMD EPYC).", "Together these used 7.6 vCPU-hours."]}}